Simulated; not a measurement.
{"formula": "Ba2CuTi2F14", "space_group": "C2/c", "property": "magnetic ground state among collinear orders", "method": {"name": "r²SCAN", "program": "dft", "known_error": "On insulators without a U in our tests, it told rightly whether a magnet has a net moment or is an antiferromagnet in 124 of 135, missed measured ordered moments by 0.4 μB on average, and gave an order to 9 of 22 that really have none. Its competing phases and elements may have used any of our builds. Put on one zero, their energies agreed within 0.13 meV per atom in nine of ten, but about one magnetic run in fifty ended in another state."}, "notes": ["The moments are spins alone, and a site's is that within a sphere whose radius is about 0.4 of its atom's shortest bond.", "A label such as F2 counts that element's sites, in the structure's order.", "This is the lowest state found from 11 collinear starts."], "caution": "Some of these results are doubtful; see the notes after them.", "structure": {"cell": {"a": 14.076, "b": 5.208, "c": 15.051, "beta": 92.45}, "sites": [["Ba", "8f", 0.1836, 0.4498, 0.1166], ["Cu", "4a", 0, 0, 0], ["Ti", "8f", 0.1189, 0.4868, 0.3706], ["F", "8f", -0.0041, 0.4464, 0.8395], ["F", "8f", 0.0693, 0.0592, 0.1031], ["F", "8f", 0.0772, 0.3215, 0.4771], ["F", "8f", 0.1372, 0.1983, 0.306], ["F", "8f", 0.1302, 0.2076, 0.941], ["F", "8f", 0.178, 0.3284, 0.7816], ["F", "8f", 0.2424, 0.4292, 0.4264]], "relaxed_in": "r²SCAN", "starting_structure": "a calculated one from the Materials Project"}, "values": {"magnetic_order": "ferromagnetic", "kind_of_order_is_decided_in_this_method": false, "net_moment_μB_per_formula_unit": 1.0, "magnetisation_T": 0.042, "site_moments_μB": {"Cu": 0.74, "F2": 0.06, "F3": 0.03}}, "ground_state": {"method": "r²SCAN", "program": "dft", "energy_above_hull_meV_per_atom": 55}, "notes_on_the_results": {"notes": ["The lowest orders that were compared lie within 1 meV per magnetic atom of each other, so in this method the crystal would order only below about 10 K, if at all, unless other pairs of spins couple more strongly.", "The magnetic order is undecided, since the lowest states are too close to rank with confidence. One of them has opposed spins and no net moment, and the values are for another.", "Without a U, the gap in r²SCAN of a compound with moments on an open d shell can be several times too narrow."]}}